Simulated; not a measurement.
{"formula": "ZrTiRh2Sb2", "space_group": "Pm", "property": "Bader charges", "method": {"name": "r²SCAN, with Bader's analysis of the density", "program": "our DFT code", "known_error": "In our tests on over 100 crystals, our DFT code's and VASP's mean charges of an element differed by 0.01 e in the median, and by about 0.3 e at most, in perchlorates, where our DFT code's match a calculation with all the electrons."}, "notes": ["Sites are numbered by element in the order of the structure's list, and are given only where an element's atoms differ by 0.05 e or more.", "A Bader charge is not an oxidation state: in a salt it's usually smaller, and in an alloy it also counts how the atoms share the space.", "Our own script averages the atoms' charges, and gives any maximum of the density on a bond between two like atoms of a non-metal or metalloid to those atoms.", "The values leave out spin–orbit coupling."], "caution": "The crystal's structure or ground state is in some doubt; see the notes after the results.", "values": {"mean_charges_e": {"Zr": 1.66, "Ti": 1.48, "Rh": -1.31, "Sb": -0.25}, "charges_of_unlike_sites_e": {"Sb1": -0.21, "Sb2": -0.26, "Sb3": -0.14, "Sb4": -0.25, "Sb5": -0.33, "Sb6": -0.21, "Sb7": -0.32, "Sb8": -0.28}, "mean_basin_volumes_Å3": {"Zr": 14.5, "Ti": 11.3, "Rh": 21.7, "Sb": 25.1}}, "structure": {"cell": {"a": 8.773, "b": 4.389, "c": 13.158, "beta": 109.46}, "sites": [["Zr", "1a", 0, 0, 0], ["Zr", "1a", 0.2509, 0, 0.4986], ["Zr", "1a", 0.5016, 0, 0.0001], ["Zr", "1b", 0.1245, 0.5, 0.7484], ["Ti", "1a", 0.7478, 0, 0.4965], ["Ti", "1b", 0.3767, 0.5, 0.2501], ["Ti", "1b", 0.6246, 0.5, 0.7463], ["Ti", "1b", 0.8748, 0.5, 0.2502], ["Rh", "1a", 0.1868, 0, 0.8744], ["Rh", "1a", 0.4409, 0, 0.3716], ["Rh", "1a", 0.687, 0, 0.8698], ["Rh", "1a", 0.9325, 0, 0.3728], ["Rh", "1b", 0.0641, 0.5, 0.13], ["Rh", "1b", 0.3191, 0.5, 0.6247], ["Rh", "1b", 0.567, 0.5, 0.1293], ["Rh", "1b", 0.8062, 0.5, 0.6197], ["Sb", "1a", 0.1258, 0, 0.2513], ["Sb", "1a", 0.3787, 0, 0.7489], ["Sb", "1a", 0.6266, 0, 0.2507], ["Sb", "1a", 0.8691, 0, 0.744], ["Sb", "1b", 0.2523, 0.5, 0.0038], ["Sb", "1b", 0.502, 0.5, 0.4955], ["Sb", "1b", 0.7505, 0.5, 0.9988], ["Sb", "1b", 0.9952, 0.5, 0.4967]], "relaxed_in": "r²SCAN", "starting_structure": "a calculated one from the Open Quantum Materials Database"}, "ground_state": {"method": "r²SCAN", "program": "our DFT code", "energy_above_hull_meV_per_atom": 12, "magnetic_order": "none"}, "notes_on_the_results": {"notes": ["The remaining notes are on the crystal's structure and ground state.", "Without spin–orbit coupling, a narrow gap in r²SCAN of a compound of Sb, Te, Hg or Tl can be too wide as well as too narrow."]}, "run_times": {"this_property": ["Our DFT code, r²SCAN single point with Bader charges (24 atoms, 72 k-points): 57 s on 16 vCPUs (AMD EPYC)."]}}